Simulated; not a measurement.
{"formula": "Ba3CdRe2O9", "space_group": "P-3m1", "property": "effective masses", "method": {"name": "r²SCAN without spin–orbit coupling or phonons, as the bare bands' conductivity masses, averaged over each edge's carriers at 300 K", "program": "The DFT code and BoltzTraP2 26.3.1", "known_error": "We have no test on magnets, whose masses depend strongly on the functional."}, "notes": ["A carrier's mass is the harmonic mean over directions.", "The distance to the next band is the least at one k-point, among the states within 0.1 eV of the edge.", "The masses are averaged over magnetic domains.", "Spin–orbit coupling on its heavy atoms can change the masses markedly.", "The moments are held in their order, which a real crystal may have lost at 300 K. Another order, even of nearly the same energy, can halve or double a heavy mass.", "The remaining notes are on the crystal's structure and ground state.", "The ground state's band edges weren't searched for again with spin–orbit coupling, so its gap with that may be too wide. The ground state's two gaps alone don't show whether spin–orbit coupling has inverted the bands.", "The magnetic orders were compared without spin–orbit coupling, which is strong on Re, and can change which is lowest.", "r²SCAN can choose the wrong magnetic order, or give one to a crystal that really has none."], "caution": "Some of these results are doubtful; see the notes after them.", "values": {"electron_mass_mₑ": 1.7, "electron_masses_by_direction_mₑ": {"in the ab plane": 1.4, "along c": 3.3}, "electron_density_of_states_mass_mₑ": 4.2, "effective_density_of_conduction_states_at_300_K_per_cm3": 2.1e+20, "distance_to_the_next_conduction_band_of_its_spin_eV": 0.02, "hole_mass_mₑ": 2.4, "hole_masses_by_direction_mₑ": {"in the ab plane": 1.6, "along c": 19}, "hole_density_of_states_mass_mₑ": 5.8, "effective_density_of_valence_states_at_300_K_per_cm3": 3.5e+20, "distance_to_the_next_valence_band_of_its_spin_eV": 0.0}, "structure": {"cell": {"a": 5.818, "c": 7.158}, "sites": [["Ba", "1a", 0, 0, 0], ["Ba", "2d", "1/3", "2/3", 0.3428], ["Cd", "1b", 0, 0, 0.5], ["Re", "2d", "1/3", "2/3", 0.8438], ["O", "3e", 0.5, 0, 0], ["O", "6i", 0.1783, 0.8217, 0.6881]], "relaxed_in": "r²SCAN", "starting_structure": "a calculated one from the Alexandria database"}, "ground_state": {"method": "r²SCAN", "program": "dft", "energy_above_hull_meV_per_atom": 13, "magnetic_order": "antiferromagnetic"}, "notes_on_the_results": {"notes": ["The gap of these bands, 0.18 eV, is well under HSE06's, 1.25, but HSE06 can overstate the gaps of such compounds, so either may be the nearer.", "The real crystal may be a metal, without these band edges.", "The magnetic cell is twice as large as the crystal's primitive cell. That folds the bands, so the next band can be the same one, brought from another wavevector.", "The remaining notes are on the crystal's structure and ground state.", "In its magnetic order, a distortion strains the crystal by up to 1.5% and shifts atoms by up to 0.02 Å, which is averaged out in the structure that is given.", "Without a U, the gap in r²SCAN of a compound with moments on an open d shell can be several times too narrow."]}, "run_times": {"this_property": ["r²SCAN single point with band energies, 7 runs (30 atoms, 144 k-points, spin-polarised): from 34 s (bands at 1 k-point) to 3.7 min (bands at 320 k-points) on 16 vCPUs (Intel Xeon), summing to 14 min.", "BoltzTraP2, band interpolation and Boltzmann transport (30 atoms, 12 bands, 565 irreducible k-points): 25 s on 4 vCPUs (AMD EPYC).", "Together these used 3.7 vCPU-hours."]}}